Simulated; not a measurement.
{"formula": "LaInO3", "space_group": "P6_3cm", "property": "refractive index and optical absorption", "method": {"name": "r²SCAN by independent particles, moved to HSE06's gap, without excitons, local fields, phonons or spin–orbit coupling", "program": "dft", "known_error": "In our tests on 54 crystals with direct gaps over 1.2 eV, it missed the refractive index measured below the gap by 3% on average, while Abbe numbers were about a quarter too high, and absorption near the edge was often only half the measured."}, "notes": ["r²SCAN misplaces the f levels of La, so the transitions from or to them are unreliable.", "The onsets share the error of HSE06's gap. In our tests on 31 oxides and halides of Zn, Cd, Ga, In, Ge, Sn or Sb, HSE06's gap was nearly always narrower than the measured one, by 0.55 eV on average.", "Coordinates of k are in the reciprocal axes of the conventional cell.", "The remaining notes are on the crystal's structure and ground state.", "The gap in r²SCAN is typically 20 to 30% too narrow, by our tests."], "values": {"refractive_index_at_long_wavelengths": 1.98, "electronic_permittivity": 3.93, "refractive_index_at_589_nm": 2.03, "refractive_index_at_589_nm_by_polarisation": {"across c": 2.04, "along c": 2.02}, "birefringence_at_long_wavelengths": 0.011, "birefringence_at_589_nm": 0.011, "abbe_number": 27, "onset_of_direct_absorption_at_1_per_μm_eV": 3.95, "onset_above_band_gap_eV": 0.31, "onset_of_direct_absorption_at_10_per_μm_eV": 4.48, "direct_absorption_at_589_nm_per_μm": 0, "efficiency_of_an_ideal_solar_cell_0.5_μm_thick_by_direct_absorption_percent": 0.1}, "structure": {"cell": {"a": 6.61, "c": 12.437}, "sites": [["La", "2a", 0, 0, 0], ["La", "4b", "1/3", "2/3", 0.0302], ["In", "6c", 0.3337, 0, 0.2682], ["O", "2a", 0, 0, 0.2886], ["O", "4b", "1/3", "2/3", 0.2524], ["O", "6c", 0.3136, 0, 0.1012], ["O", "6c", 0.3531, 0, 0.4347]], "relaxed_in": "r²SCAN", "starting_structure": "a calculated one from the Alexandria database"}, "ground_state": {"method": "r²SCAN", "program": "dft", "energy_above_hull_meV_per_atom": 25, "magnetic_order": "none"}, "notes_on_the_results": {"notes": ["Every transition is moved up by 0.90 eV, which makes the least direct gap 3.78 eV, as in HSE06. The band gap in HSE06 is 3.64 eV, and without phonons nothing is absorbed between the two.", "The transition across r²SCAN's least direct gap, at a point near k = (0.05, 0, 0), is forbidden or nearly so: its Kane energy 2|p|²/m is under 0.01 eV. The first transition at that point whose mean Kane energy is 1 eV or more lies 0.22 eV higher.", "The polarisations' onsets lie close together: their spread, from where one reaches 1 per μm to where all do, is 0.02 eV.", "Up to 11 eV, the mean ε₂, smoothed, has peaks of 2.3 at 5.3 eV, 4.4 at 8.0 eV and 4.7 at 10.5 eV.", "The remaining notes are on the crystal's structure and ground state.", "The crystal lies 25 meV per atom above another structure of this formula, a measured one (COD 2013696) in space group Pnma."]}, "run_times": {"this_property": ["HSE06 single point with band energies (30 atoms, 32 k-points, bands at 3 k-points): 77 s on 16 vCPUs (AMD EPYC).", "r²SCAN single point with independent-particle optics, 2 runs (30 atoms, 75 k-points): 63 s (1 k-point for the optics, 121 empty bands) and 27 min (169 empty bands) on 4 vCPUs (AMD EPYC).", "Together these used 2.2 vCPU-hours."]}}